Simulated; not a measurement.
{"formula": "IrGaGe", "space_group": "F-43m", "property": "Mössbauer parameters", "of": {"nucleus": "193Ir"}, "method": {"name": "r²SCAN", "program": "dft", "known_error": "In our tests its isomer shifts missed 7 measured ones by 0.12 mm/s on average, of a range of 2.5, but none was in an alloy."}, "notes": ["The parameters are for atoms at rest. They are calculated with harder PAW data than usual. Velocities are for the γ ray of 73 keV.", "The isomer shift is against Ir metal, from the density at the nucleus by a straight line that is fitted to the measured shifts of 7 sites. So few sites make the known error itself unsure, and five of them are complex ions, which we calculated in salts of our own choice.", "The values leave out spin–orbit coupling."], "values": {"sites": {"Ir": {"isomer_shift_mm_per_s": 0.72, "quadrupole_splitting_mm_per_s": 0}}}, "structure": {"cell": {"a": 5.898}, "sites": [["Ir", "4a", 0, 0, 0], ["Ga", "4c", 0.25, 0.25, 0.25], ["Ge", "4d", 0.75, 0.75, 0.75]], "relaxed_in": "r²SCAN", "starting_structure": "a calculated one from the Alexandria database"}, "ground_state": {"method": "r²SCAN", "program": "dft", "energy_above_hull_meV_per_atom": 115, "magnetic_order": "none"}, "notes_on_the_results": {"notes": ["By Löwdin's projections, Ir's d orbitals hold 8.17 electrons. These counts move charge from anions to cations, so they compare only between sites with like neighbours, and to about 0.03 electron."]}, "run_times": {"this_property": ["r²SCAN single point with electric field gradients, 2 runs (3 atoms, 800 eV cutoff): 43 s (20×20×20 k-mesh) and 83 s (27×27×27 k-mesh) on 4 vCPUs (Intel Xeon).", "r²SCAN single point (3 atoms, 16×16×16 k-mesh): 9 s on 4 vCPUs (AMD EPYC).", "Together these used 9.0 vCPU-minutes."]}}